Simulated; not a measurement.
{"formula": "MoS2", "space_group": "P6_3/mmc", "property": "point defect", "of": {"defect": "Ru on Mo's site"}, "method": {"name": "r²SCAN+rVV10 supercell at one k-point, searched from several starting structures in PBEsol, corrected for its size, and set against HSE06's band edges, with the energies of the states that are stable or nearly so from a larger supercell of 114 atoms", "program": "VASP 6.6.1, with our DFT code for the band edges and the permittivity, and pydefect 0.10.1 for the correction", "known_error": "Twenty-nine levels of Ti to Cu, nearly all in tetrahedral semiconductors, were 0.2 eV from measured ones on average, but both in gaps of over 3.5 eV were 0.8 too high; formation energies were 0.5 eV off for Schottky and Frenkel pairs, nearly all in halides, and a like calculation of neutral oxygen vacancies was 0.8 eV off; those tests had no larger supercell and no 4d or 5d guest."}, "notes": ["Charges from +2 to −4 were calculated, in a supercell of 54 atoms whose images lie 9.5 Å apart. There, at one mean-value k-point, away from Γ, VASP relaxed 29 defect structures with PBEsol, and then, with r²SCAN+rVV10, the best at each charge that the defect held. A relaxation stops, often at its first step in the second functional, once it is predicted to gain under 4 meV more in the first or 8 meV in the second, and that gain is counted. One that runs out of steps may have up to 50 meV left. The size correction (after Kumagai and Oba) uses a static permittivity of 5.8 to 14.8 by axis."], "caution": "Some of these results are doubtful; see the notes after them.", "structure": {"cell": {"a": 3.173, "c": 12.435}, "sites": [["Mo", "2c", "1/3", "2/3", 0.25], ["S", "4f", "1/3", "2/3", 0.6249]], "relaxed_in": "r²SCAN+rVV10", "starting_structure": "a measured one from the Crystallography Open Database"}, "values": {"host_band_gap_eV": 1.47, "stable_charges": [2, 1, 0, -1], "transition_levels": [{"charges": "+2/+1", "above_valence_band_eV": 0.01, "below_conduction_band_eV": 1.46}, {"charges": "+1/0", "above_valence_band_eV": 0.54, "below_conduction_band_eV": 0.93}, {"charges": "0/-1", "above_valence_band_eV": 1.26, "below_conduction_band_eV": 0.21}], "formation_energy_with_fermi_level_at_valence_band_top_eV": {"+2": 1.73, "+1": 1.75, "0": 2.29, "-1": 3.55, "-2": 5.28}, "formation_energy_with_fermi_level_in_mid_gap_eV": 2.29, "growth_for_these_energies": {"favours_the_defect": "most", "chemical_potentials_from_elements_at_0_K_eV": {"Ru": -2.22, "Mo": -2.97}, "in_equilibrium_with": ["solid RuS₂ from the Materials Project"]}, "unpaired_electrons": {"+2": 0, "+1": 1, "0": 0, "-1": 1}, "capture_of_a_carrier": {"charge_before": 1, "captures": "electron", "zero_phonon_line_eV": 0.93, "relaxation_energy_eV": 0.15, "mean_phonon_energy_meV": 24, "huang_rhys_factor": 6.1, "classical_barrier_to_nonradiative_capture_eV": 1.05, "emission_peak_if_radiative_eV": 0.78, "emission_width_at_300_K_eV": 0.21}}, "ground_state": {"method": "r²SCAN+rVV10", "program": "our DFT code", "energy_above_hull_meV_per_atom": 0, "magnetic_order": "none"}, "notes_on_the_results": {"notes": ["Aligned by the mean electrostatic potential, HSE06's valence-band top lies 0.28 eV below r²SCAN+rVV10's, and its conduction-band bottom 0.18 eV above r²SCAN+rVV10's, whose gap is 1.02 eV with the supercell's settings. Unless it is said below, a deep level stays put while those edges move, so its depth changes by that edge's shift.", "With r²SCAN+rVV10, VASP also relaxed the states that are stable or nearly so in a larger supercell, of 114 atoms whose images lie 13.8 Å apart, and corrected them likewise. That changed their energies by +0.03 eV at +2, +0.08 eV at +1, +0.16 eV at 0, +0.09 eV at −1 and +0.12 eV at −2. The results include those changes, while the structures, the relaxation that follows a capture and any other state's energy are the first cell's. Counting from the valence-band top, the first cell alone gave (+1/0) at 0.47 eV; (0/−1) at 1.33 eV. A still larger cell might move the formation energy by up to as much again, either way.", "At a charge of −1, with one unpaired electron and 70% of the atoms' spin on one Ru and two Mo, it has 6 S at 2.33 to 2.39 Å, where Mo had 6 S at 2.40 Å, and lies 0.3 Å off the site. At a charge of 0, it has 6 S at 2.32 to 2.40 Å, where Mo had 6 S at 2.40 Å, and lies 0.3 Å off the site. At a charge of +1, with one unpaired electron and 77% of the atoms' spin on two Mo and one Ru, it has 6 S at 2.35 to 2.39 Å, where Mo had 6 S at 2.40 Å. At a charge of +2, it has 6 S at 2.38 Å, where Mo had 6 S at 2.40 Å.", "At a charge of +1 the defect can capture an electron from the conduction-band bottom, which frees 0.93 eV. The atoms then move, by 2.0 amu^½ Å in mass-weighted distance, and give 0.15 eV to phonons, so the emission peaks at 0.78 eV. By the forces that set off that motion, the phonons' mean energy is 24 meV, and so the Huang–Rhys factor is 6.1. That makes the band 0.14 eV wide at half its height in the cold, and 0.21 eV at 300 K. The two states' parabolas cross 1.0 eV up, which is the classical barrier to capture without light. Any error in HSE06's gap passes into these energies. Stiff modes rule the phonons' mean energy, so the Huang–Rhys factor is a lower bound. This isn't the light of a transition within Ru's own d or f shells, which wasn't calculated. In our tests in GaN, this method's emission peaks were 0.15 to 0.9 eV too low.", "Where Ru has a partly filled d or f shell, its levels are less sure, since r²SCAN misplaces such a shell. That near the valence-band top, and at so high a charge, (+2/+1) may not lie in the gap at all, given the error of the correction for the cell's size. Not every starting structure settled in the search for a distortion that traps a hole at a charge of −2, so a lower state at a charge of −1 may have been missed.", "The level (+2/+1) lies inside r²SCAN's own valence band, and would leave the gap if it moved with that edge to HSE06's. Each charge's spin was chosen at a k-point that splits degenerate levels, and in PBEsol unless another came close there, so a higher one may be the true one. Only the nearest neighbours are listed, so longer bonds may be left out.", "The functionals r²SCAN+rVV10 and HSE06 agree that this defect can turn positive (a donor level) or negative (an acceptor level), but not on its charges: in r²SCAN+rVV10 it is stable at a charge of +2, +1, 0 and −1; in HSE06 at +1, 0 and −1. A level counts here however deep it is, and needn't dope the crystal. Of the levels that can be compared, (+1/0) differs most: r²SCAN+rVV10 and HSE06 put it 37% and 26% of the way up their gaps, and differ by 11% of the gap. These results aren't independent: the hybrid starts from r²SCAN+rVV10's structures and spins and tries no other charge, and r²SCAN+rVV10 takes HSE06's band edges. The defect wasn't calculated in DD-RSH-CAM.", "Across a series of dopants on Mo's site in this crystal, r²SCAN+rVV10, HSE06 and DD-RSH-CAM agree on the trend of the levels that all three give as values. Among 20 dopants, 224 pairs of those levels have the same charges and lie at least 5% of the gap apart in some functional, and all three put 224 of these pairs in the same order. That leaves out any level that one of them doesn't settle, on which they may agree less. On whether a dopant can turn positive, negative, both or neither anywhere in the gap, they agree for 19 of the 20 whose stable charges all three give.", "The remaining notes are on the crystal's structure and ground state.", "At its size, the gap in r²SCAN+rVV10 is typically 20 to 40% too narrow, by our tests, and can be under half the real one."]}, "run_times": {"this_property": ["Our DFT code, r²SCAN single point, 2 runs (6 atoms): 4 s (98 k-points) and 9 s (432 k-points) on 4 vCPUs (Intel Xeon).", "Our DFT code, r²SCAN single point with band energies, 4 runs (6 atoms): from 7 s (98 k-points, bands at 8 k-points) to 11 s (98 k-points, bands at 79 k-points) on 4 vCPUs (Intel Xeon), summing to 34 s.", "Our DFT code, HSE06 single point with band energies (6 atoms, 243 k-points, bands at 4 k-points): 47 s on 16 vCPUs (Intel Xeon).", "Our DFT code, r²SCAN DFPT Γ-point phonons, permittivity and Born charges with their ground state (6 atoms, 243 k-points, further k-points of its own for the field's response): 12 s on 16 vCPUs (Intel Xeon).", "pydefect, finite-size charge corrections, 33 runs: 1 to 3 s each on 4 vCPUs, summing to 71 s.", "Its runs, timed or not, include those on the perfect crystal, and any on an element, but not those behind its hull of competing phases."]}}